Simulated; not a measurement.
{"formula": "Ag2CdSnTe4", "space_group": "I-42m", "property": "Bader charges", "method": {"name": "r²SCAN+rVV10, with Bader's analysis of the density", "program": "our DFT code", "known_error": "In our tests on over 100 crystals, our DFT code's and VASP's mean charges of an element differed by 0.01 e in the median, and by about 0.3 e at most, in perchlorates, where our DFT code's match a calculation with all the electrons."}, "notes": ["A Bader charge is not an oxidation state: in a salt it's usually smaller, and in an alloy it also counts how the atoms share the space.", "Our own script averages the atoms' charges, and gives any maximum of the density on a bond between two like atoms of a non-metal or metalloid to those atoms.", "The values leave out spin–orbit coupling.", "The remaining notes are on the crystal's structure and ground state.", "r²SCAN+rVV10 puts Cu's and Ag's filled d levels too high, so such a compound's gap is typically 0.6 to 1.1 eV too narrow, and can close.", "With spin–orbit coupling a gap in r²SCAN+rVV10 is usually too narrow, so it needn't be nearer the real one than the gap without."], "values": {"mean_charges_e": {"Ag": 0.13, "Cd": 0.6, "Sn": 0.82, "Te": -0.42}, "mean_basin_volumes_Å3": {"Ag": 25.3, "Cd": 24.9, "Sn": 26.6, "Te": 41.1}}, "structure": {"cell": {"a": 6.415, "c": 12.946}, "sites": [["Ag", "4d", 0, 0.5, 0.25], ["Cd", "2a", 0, 0, 0], ["Sn", "2b", 0, 0, 0.5], ["Te", "8i", 0.2457, 0.2457, 0.3712]], "relaxed_in": "r²SCAN+rVV10", "starting_structure": "a calculated one, made by putting other elements into a structure from the Materials Project or the Crystallography Open Database and relaxing it with the learned potential PET-OMat"}, "ground_state": {"method": "r²SCAN+rVV10", "program": "our DFT code", "energy_above_hull_meV_per_atom": 26, "magnetic_order": "none"}, "run_times": {"this_property": ["Our DFT code, r²SCAN+rVV10 single point with Bader charges (8 atoms, 147 k-points): 77 s on 4 vCPUs (Intel Xeon)."]}}